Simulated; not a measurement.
{"formula": "C9H9BrCuN5", "space_group": "P-1", "property": "band gap", "method": {"name": "HSE06, without phonons or spin–orbit coupling, but for the values that name the coupling", "program": "dft", "known_error": "In our tests on 80 compounds of Cu or Ag, HSE06 missed the measured gap by 0.35 eV on average, and was usually too narrow."}, "notes": ["Coordinates of k are in the reciprocal axes of the conventional cell.", "The remaining notes are on the crystal's structure and ground state.", "r²SCAN binds monovalent Cu in halides too weakly against divalent Cu and the metal, by 0.3 to 0.5 eV for each Cu atom in our tests against measurement. So it makes the real CuCl, CuBr and CuI unstable, and halides with less Cu too stable."], "structure": {"cell": {"a": 7.378, "b": 7.63, "c": 9.673, "alpha": 82.15, "beta": 76.39, "gamma": 85.82}, "sites": [["Cu", "2i", 0.1655, 0.3309, 0.3854], ["C", "2i", 0.079, 0.1447, 0.6661], ["C", "2i", 0.171, 0.8127, 0.928], ["C", "2i", 0.1919, 0.1122, 0.5205], ["C", "2i", 0.1982, 0.5874, 0.1309], ["C", "2i", 0.2798, 0.7183, 0.0241], ["C", "2i", 0.3648, 0.1825, 0.4604], ["C", "2i", 0.4447, 0.327, 0.8834], ["C", "2i", 0.4634, 0.7601, 0.016], ["C", "2i", 0.4626, 0.548, 0.2218], ["N", "2i", 0.0123, 0.2109, 0.0601], ["N", "2i", 0.0644, 0.0949, 0.1576], ["N", "2i", 0.0856, 0.9939, 0.7758], ["N", "2i", 0.2357, 0.942, 0.8246], ["N", "2i", 0.287, 0.5049, 0.2287], ["H", "2i", 0.0687, 0.8313, 0.333], ["H", "2i", 0.0576, 0.5475, 0.1395], ["H", "2i", 0.1288, 0.2587, 0.701], ["H", "2i", 0.1529, 0, 0.4776], ["H", "2i", 0.3014, 0.2995, 0.8881], ["H", "2i", 0.4264, 0.2665, 0.5176], ["H", "2i", 0.4595, 0.1267, 0.3717], ["H", "2i", 0.4696, 0.5217, 0.6976], ["H", "2i", 0.4676, 0.1413, 0.0677], ["Br", "2i", 0.1611, 0.6174, 0.5912]], "relaxed_in": "r²SCAN+rVV10", "starting_structure": "a measured one from the Crystallography Open Database"}, "values": {"band_gap_eV": 3.59, "gap_type": "direct", "valence_top_at": "Γ", "conduction_bottom_at": "Γ", "least_direct_gap_eV": 3.59, "band_gap_with_spin_orbit_eV": 3.56}, "ground_state": {"method": "r²SCAN+rVV10", "program": "dft", "energy_above_hull_meV_per_atom": 279, "band_gap_eV": 2.5, "magnetic_order": "none"}, "notes_on_the_results": {"notes": ["The valence bands are as high at the zone-boundary point k = (0, 0, 0.5), to within 0.01 eV.", "The gap with spin–orbit coupling is HSE06's, less the 0.03 eV that the coupling takes from the gap in r²SCAN on this structure."]}, "run_times": {"this_property": ["HSE06 single point with band energies (50 atoms, 18 k-points, bands at 7 k-points): 31 s on 32 vCPUs (AMD EPYC).", "r²SCAN single point, 2 runs (50 atoms): 12 s (18 k-points) and 21 s (75 k-points) on 16 vCPUs.", "r²SCAN single point with band energies, 2 runs (50 atoms, 18 k-points): 16 s (bands at 45 k-points) and 30 s (bands at 107 k-points) on 16 vCPUs (AMD EPYC).", "r²SCAN+SOC single point with band energies (50 atoms, 18 k-points, with a search for the band edges over many further k-points): 30 s on 16 vCPUs (AMD EPYC).", "Together these used 46 vCPU-minutes.", "Of these, the runs added for a study of the band edges with spin–orbit coupling (methods run: r²SCAN, r²SCAN+SOC) used 29 vCPU-minutes.", "A calculation may also rest on runs that weren't added for it."]}}